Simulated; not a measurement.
{"formula": "YbCN3H3", "space_group": "P6_3/m", "property": "orbital make-up of the electronic states", "method": {"name": "r²SCAN, with Löwdin's projections of the states", "program": "our DFT code", "known_error": "In our tests on 61 crystals, our DFT code and VASP agreed within 0.05 eV on a centre and 1 point on a share nine times in ten, but another choice of orbitals often changes a share by 10 to 60% of itself, and typically moves a centre by 0.1 eV, or by 0.3 for an early metal's d and 0.7 for a metal's p."}, "notes": ["Our DFT code projects the states on free atoms' orbitals, made orthogonal by Löwdin's method, and our own script averages over energy, so counts and shares are approximate.", "A shell's centre is the mean energy of the middle 80% of its filled states, over all its element's atoms, and its marks are the means around their 10% and 90% points. Its count includes its share of the bonds, so a formally empty shell has one too.", "Energies are from the Fermi level, and states are counted down to −12 eV. A shell may have gaps between its marks, so its centre is a mean and needn't be a level. Weight in a distant band can pull a mark far out, and the centre too.", "Densities of states are of both spins, and are converged to about 5%, except beside narrow peaks and in dips. Those at the Fermi level are averaged over about 0.1 eV, so beside a steep edge they take in its tail.", "The rest of the states lies in shells that aren't named, such as most elements' outer s, or in no orbital, as between the atoms. Most metals' empty p shells aren't projected on, so their neighbours' counts and shares take in part of that weight.", "The d shell of Yb is wide enough to take in part of the neighbours' states, so its weight in the filled states and at the Fermi level can be too high.", "These states are calculated without spin–orbit coupling, which would split Yb 4f.", "The remaining notes are on the crystal's structure and ground state.", "r²SCAN binds trivalent Yb too weakly, by about 0.6 eV for each Yb atom beyond its usual error, and divalent YbCl₂ by 0.4, in our tests against measurement."], "caution": "Some of these results are doubtful; see the notes after them.", "structure": {"cell": {"a": 5.31, "c": 6.602}, "sites": [["Yb", "2b", 0, 0, 0], ["C", "2c", "1/3", "2/3", 0.25], ["N", "6h", 0.1028, 0.3914, 0.25], ["H", "6h", 0.4895, 0.0793, 0.25]], "relaxed_in": "r²SCAN", "starting_structure": "a measured one from the Crystallography Open Database"}, "values": {"filled_shells": {"Yb 5d": {"electrons_per_atom": 0.9, "centre_eV": -6.31, "lower_mark_eV": -9.7, "upper_mark_eV": -3.6}, "Yb 4f": {"electrons_per_atom": 13.9, "centre_eV": -0.15, "lower_mark_eV": -0.2, "upper_mark_eV": -0.1}, "C 2p": {"electrons_per_atom": 1.7, "centre_eV": -9.42, "lower_mark_eV": -11.1, "upper_mark_eV": -7.4}, "N 2p": {"electrons_per_atom": 3.7, "centre_eV": -6.81, "lower_mark_eV": -10.9, "upper_mark_eV": -4.4}, "H 1s": {"electrons_per_atom": 0.4, "centre_eV": -9.31, "lower_mark_eV": -11.2, "upper_mark_eV": -6.0}}, "states_at_the_fermi_level_per_eV_per_atom": null, "mean_states_per_eV_per_atom_in_ranges_from_the_fermi_level": {"−1.5 to 0 eV": 1.17, "−0.3 to 0 eV": 5.83, "0 to 0.3 eV": 0.043, "0 to 1.5 eV": 0.12}, "shares_at_the_fermi_level_percent": {"Yb 4f": 97, "N 2p": 1, "Yb 5d": 1, "the rest": 1}, "states_at_the_fermi_level_per_eV_per_atom_of_its_element": null}, "ground_state": {"method": "r²SCAN", "program": "our DFT code", "energy_above_hull_meV_per_atom": 69, "magnetic_order": "none"}, "notes_on_the_results": {"notes": ["What a shell has below the lowest energy that is counted, as in the 2s bands of N, O and F, is left out, so its count can be short. That limit may run through a band here, so the marks and centres of C 2p, N 2p and H 1s may depend on it.", "No value is given for the states at the Fermi level, since the states vary too steeply with energy there for an average to describe them.", "Within 1.5 eV of the Fermi level the density of states, per eV and atom and averaged over about 0.1 eV, is highest (8.10) at −0.15 eV. It stays above half of that from −0.23 to −0.03 eV. Unaveraged, it is under 0.002, as in a gap or a very light band, from about −4.00 to −0.25 eV.", "The remaining notes are on the crystal's structure and ground state.", "r²SCAN puts ytterbium's filled 4f states too high, which often closes a gap. In that functional the crystal's electrons nearly fill whole bands, so the real one may well be a semiconductor."]}, "run_times": {"this_property": ["Our DFT code, r²SCAN single point with density of states (16 atoms, 384 k-points, 1,960-point k-mesh for the density of states): 20 s on 16 vCPUs (AMD EPYC)."]}}